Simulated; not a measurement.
{"formula": "Sc2Cu2P3", "space_group": "C2/m", "property": "plasma frequency and Fermi velocity", "method": {"name": "r²SCAN", "program": "The DFT code and BoltzTraP2 26.3.1", "known_error": "In our tests on 28 metals, its plasma frequencies missed the measured ones by 13% in the median and were mostly too high, most of all in the magnets Fe and FeSn, at 1.7 and 2.6 times the measured."}, "notes": ["BoltzTraP2 interpolated the bands from 15939 irreducible k-points. The sums over the Fermi surface are at 300 K, without spin–orbit coupling. The plasma frequency is Drude's, unscreened. All electrons are taken to have one mean free path λ, which isn't calculated. Correlations that make electrons heavier are left out."], "caution": "Some of these results are doubtful; see the notes after them.", "structure": {"cell": {"a": 13.825, "b": 3.791, "c": 10.386, "beta": 125.17}, "sites": [["Sc", "4i", 0.1092, 0, 0.4487], ["Sc", "4i", 0.2365, 0, 0.8395], ["Cu", "4i", 0.0843, 0, 0.1578], ["Cu", "4i", 0.4514, 0, 0.1844], ["P", "4i", 0.123, 0, 0.9725], ["P", "4i", 0.3366, 0, 0.6819], ["P", "4i", 0.4178, 0, 0.3775]], "relaxed_in": "r²SCAN", "starting_structure": "a calculated one from the Alexandria database"}, "values": {"plasma_frequency_eV": 1.26, "rms_fermi_velocity_1e5_m_per_s": 3.48, "resistivity_times_mean_free_path_1e-16_ohm_m2": 120, "lowest_plasma_frequency_eV": 0.95, "highest_plasma_frequency_eV": 1.53, "resistivity_times_mean_free_path_along_best_axis_1e-16_ohm_m2": 85.5, "resistivity_times_mean_free_path_along_worst_axis_1e-16_ohm_m2": 186}, "ground_state": {"method": "r²SCAN", "program": "dft", "energy_above_hull_meV_per_atom": 34, "magnetic_order": "none"}, "notes_on_the_results": {"notes": ["The plasma frequency is 1.53 eV along b, 1.22 at 3° from c and 0.95 at 3° from the normal to the bc plane, with a root mean square of 1.26. On their own k-mesh, these sums have 0.079 states per eV and atom at the Fermi level.", "The resistivity times λ is 85.5 × 10⁻¹⁶ Ω m² along b, 127 at 2° from c and 186 at 2° from the normal to the bc plane, with a harmonic mean of 120.", "In this method it has few carriers, whose number rests on a slight overlap of the bands, so these figures are only rough."]}, "run_times": {"this_property": ["r²SCAN single point with band energies, 29 runs (14 atoms, 225 k-points): from 14 s (bands at 111 k-points) to 56 s (bands at 1,138 k-points) on 16 vCPUs, summing to 17 min.", "BoltzTraP2, band interpolation and Boltzmann transport, 4 runs (14 atoms, 4 bands): from 2 s (111 irreducible k-points) to 14 s (1,960 irreducible k-points) on 4 vCPUs (Intel Xeon), summing to 21 s.", "BoltzTraP2, band interpolation and Boltzmann transport, 2 runs (14 atoms, 4 bands): 74 s (5,381 irreducible k-points) and 15 min (15,939 irreducible k-points) on 32 vCPUs.", "Together these used 13 vCPU-hours."]}}